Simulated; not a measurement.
{"material": "amorphous Al₅₃Ti₄₇ oxide", "family": "amorphous high-κ oxides", "design": {"base": "Al", "second": "Ti", "second_percent": 47, "third": null, "third_percent": 0, "fourth": null, "fourth_percent": 0, "nitrogen": 0}, "nominal_atomic_percent": {"Al": 19.38, "O": 63.44, "Ti": 17.18}, "method": "One cell of this glass, which learned potentials quenched from the melt and DFT then relaxed. One cell's values scatter about the glass's. Springs kept the hot anions from pairing. So fast a quench leaves more disorder than a real glass has, and the composition may really crystallise or unmix. VASP then calculated the cells in r²SCAN+rVV10 at one k-point, without spin. A cell counts as relaxed if no force is over 0.15 eV/Å. A learned potential proposes how the ions follow a strain or a field, and directions in which it slides are pinned. That can leave one cell's modulus a fifth too high. The moduli are Voigt's averages, an upper bound. Neighbours are counted within 1.32 times the cation's usual distance to its three nearest anions, and their means are over the cations. The mean bond length averages each kind of bond's median. The formation energy is from the elements' crystals and molecules, whose runs had their own cutoff and k-meshes, with no correction. The electrons' responses are plain r²SCAN's. The spectrum is of independent electrons on a finer mesh, with the empty bands raised by HSE06's shift. Tauc's line is fitted where α is 30,000 to 200,000 per cm, and no gap is given where it ends well below the cells' lowest transitions. The index is at 633 nm, from ε∞ in a finite field, with that spectrum's dispersion.", "check_against_measurements": {"summary": "Against measurements on dense films and bulk glasses of oxides and oxynitrides, this method's mean error, and its root-mean-square error in a change, were: density 1% low and 5% (45 cases); Young's modulus 18% low and 21% (29 cases); index 1% high and 3% (34 cases); dielectric constant κ 3% low and 37% (76 cases); Tauc gap 13% low and 23% (31 cases, and 1 with no value). Over amorphous materials of all sorts, they were 1% high and 2% for 50 bond lengths, and 1% high and 13% for 53 coordination numbers. No formation energy or thermal conductivity was compared.", "properties": {"density": {"bar": "met", "least_change_taken_as_resolved": "12%"}, "Young's modulus": {"bar": "missed, with an error in a change of 21% (23% among films), against a bar of 11% and 64% for predicting no change", "least_change_taken_as_resolved": "26%"}, "refractive index": {"bar": "missed, with an error in a change of 4.1% among films, against a bar of 3.5% and 19% for predicting no change", "least_change_taken_as_resolved": "7%"}, "dielectric constant κ": {"bar": "missed, with an error in a change of 37% (45% among films), against a bar of 15% and 90% for predicting no change", "least_change_taken_as_resolved": "57%"}, "Tauc gap": {"bar": "missed, with an error in a change of 23%, against a bar of 9% and 39% for predicting no change", "least_change_taken_as_resolved": "26%"}, "mean bond length": {"bar": "missed, with an error in a change of 2.7% among films, against a bar of 2% and 22% for predicting no change", "least_change_taken_as_resolved": "4%"}, "mean coordination number": {"bar": "missed, with an error in a change of 13% (15% among films), against a bar of 10% and 69% for predicting no change", "least_change_taken_as_resolved": "17%"}}}, "atoms_in_the_cell": {"Al": 20, "O": 66, "Ti": 18}, "density_g_per_cm3": 3.593, "youngs_modulus_gpa": 142.828, "mean_coordination": 5.184, "mean_bond_length_angstrom": 1.894, "formation_energy_ev_per_atom": -3.251, "static_dielectric_constant": 17.787, "refractive_index": 2.06, "tauc_gap_ev": 4.051, "bulk_modulus_gpa": 115.728, "shear_modulus_gpa": 55.176, "electronic_dielectric_constant": 4.06, "hse06_gap_between_levels_at_gamma_ev": 4.01, "failures": [], "structure_from_the_learned_potential": {"cubic_cell_side_angstrom": 10.403, "positions_angstrom": {"Al": [[7.737, 2.298, 10.036], [2.954, 1.199, 0.757], [0.945, 5.612, 6.488], [10.248, 8.2, 4.256], [8.703, 2.522, 5.209], [2.478, 9.867, 4.705], [9.664, 3.672, 8.211], [9.964, 7.486, 1.356], [1.4, 8.956, 7.001], [4.673, 8.739, 6.326], [8.913, 3.188, 2.392], [3.668, 6.083, 0.315], [1.406, 9.529, 10.204], [3.886, 8.887, 1.99], [0.109, 1.708, 10.319], [6.457, 0.397, 4.759], [6.942, 3.832, 7.68], [7.996, 5.298, 0.207], [3.015, 6.582, 7.961], [6.253, 7.78, 1.075]], "O": [[9.482, 1.77, 3.487], [2.686, 9.806, 1.015], [2.583, 3.359, 2.944], [0.145, 9.431, 2.866], [1.052, 8.994, 5.257], [10.162, 5.391, 7.891], [7.755, 10.188, 8.114], [2.361, 5.528, 1.424], [5.66, 5.948, 4.906], [6.636, 6.781, 2.536], [1.816, 1.08, 4.302], [8.651, 8.635, 4.909], [0.579, 4.219, 5.272], [10.141, 10.273, 10.33], [2.703, 5.229, 6.813], [8.31, 3.783, 4.031], [6.447, 2.416, 8.724], [4.238, 1.385, 2.099], [5.231, 8.953, 7.982], [4.849, 4.754, 0.087], [2.263, 9.272, 8.637], [7.14, 7.43, 7.051], [1.864, 1.09, 9.548], [5.877, 5.309, 7.778], [8.142, 4.109, 9.291], [4.252, 7.066, 6.672], [4.894, 1.32, 4.839], [5.612, 9.42, 1.742], [6.906, 0.939, 3.142], [5.964, 9.126, 5.181], [7.75, 1.094, 5.744], [3.113, 9.555, 6.363], [9.231, 7.998, 8.87], [1.192, 1.585, 1.489], [9.356, 1.896, 8.78], [5.816, 3.494, 6.272], [7.292, 0.507, 0.03], [2.266, 5.527, 9.326], [10.136, 6.895, 2.957], [8.431, 8.378, 1.097], [4.201, 6.969, 9.199], [10.196, 1.753, 5.941], [7.809, 4.546, 1.776], [3.062, 3.002, 0.291], [0.662, 3.484, 10.097], [3.454, 9.018, 3.633], [6.518, 8.725, 9.828], [9.6, 6.051, 0.259], [4.957, 0.745, 7.407], [9.041, 2.301, 0.865], [0.882, 7.871, 0.193], [8.144, 6.056, 4.544], [6.281, 2.567, 0.793], [2.596, 1.509, 6.847], [3.457, 3.412, 5.322], [4.403, 7.369, 1.273], [5.387, 3.927, 3.214], [6.778, 6.468, 10.19], [0.182, 6.603, 5.25], [10.401, 9.959, 7.439], [4.432, 0.783, 9.86], [3.894, 3.135, 8.298], [10.396, 4.249, 2.535], [0.994, 3.249, 7.609], [8.477, 3.484, 6.815], [1.376, 7.255, 7.543]], "Ti": [[1.61, 3.982, 1.56], [6.035, 0.824, 1.644], [4.907, 3.102, 10.018], [9.114, 0.682, 7.249], [1.403, 2.583, 5.814], [2.206, 3.718, 8.958], [5.983, 7.182, 8.558], [4.141, 2.737, 3.544], [3.187, 0.45, 8.276], [7.281, 7.605, 5.292], [8.489, 9.344, 9.98], [0.479, 0.775, 3.0], [4.481, 2.255, 6.437], [6.044, 0.018, 8.857], [9.824, 5.343, 4.067], [4.706, 5.183, 6.173], [0.058, 6.78, 9.132], [6.789, 5.225, 3.336]]}}, "structure_relaxed_by_dft": {"cubic_cell_side_angstrom": 10.433, "positions_angstrom": {"Al": [[7.777, 2.301, 10.066], [2.961, 1.208, 0.786], [0.98, 5.611, 6.478], [10.282, 8.219, 4.267], [8.736, 2.536, 5.214], [2.457, 9.846, 4.709], [9.666, 3.688, 8.19], [10.018, 7.414, 1.323], [1.413, 8.979, 7.034], [4.709, 8.841, 6.391], [8.927, 3.21, 2.403], [3.669, 6.074, 0.271], [1.391, 9.51, 10.261], [3.875, 8.897, 1.973], [0.109, 1.71, 10.368], [6.484, 0.414, 4.77], [6.926, 3.823, 7.698], [7.995, 5.305, 0.187], [3.056, 6.573, 7.947], [6.207, 7.781, 1.046]], "O": [[9.507, 1.823, 3.526], [2.689, 9.84, 0.998], [2.603, 3.393, 2.96], [0.175, 9.506, 2.937], [1.057, 8.967, 5.294], [10.184, 5.407, 7.874], [7.77, 10.255, 8.144], [2.327, 5.536, 1.344], [5.769, 6.045, 4.935], [6.614, 6.786, 2.488], [1.812, 1.051, 4.345], [8.686, 8.674, 4.919], [0.568, 4.211, 5.292], [10.196, 10.307, 10.356], [2.789, 5.32, 6.663], [8.31, 3.815, 4.047], [6.469, 2.398, 8.752], [4.252, 1.386, 2.124], [5.257, 9.008, 8.051], [4.869, 4.751, 0.069], [2.231, 9.349, 8.678], [7.185, 7.482, 7.083], [1.883, 1.186, 9.591], [5.931, 5.35, 7.796], [8.151, 4.104, 9.309], [4.36, 7.144, 6.738], [4.938, 1.346, 4.87], [5.597, 9.432, 1.718], [6.928, 0.896, 3.13], [5.995, 9.182, 5.228], [7.769, 1.112, 5.75], [3.115, 9.56, 6.369], [9.262, 8.022, 8.885], [1.214, 1.608, 1.515], [9.399, 1.92, 8.807], [5.73, 3.54, 6.314], [7.327, 0.511, 0.039], [2.337, 5.439, 9.25], [10.208, 6.929, 2.958], [8.536, 8.386, 1.089], [4.208, 6.984, 9.211], [10.204, 1.759, 5.988], [7.831, 4.568, 1.773], [3.1, 3.008, 0.351], [0.667, 3.49, 10.182], [3.44, 9.045, 3.608], [6.565, 8.758, 9.867], [9.616, 6.036, 0.213], [4.937, 0.744, 7.431], [9.068, 2.302, 0.886], [0.895, 7.844, 0.171], [8.179, 6.131, 4.483], [6.312, 2.567, 0.798], [2.527, 1.464, 6.936], [3.302, 3.225, 5.323], [4.372, 7.377, 1.243], [5.399, 3.935, 3.316], [6.786, 6.488, 10.203], [0.17, 6.608, 5.27], [10.422, 9.972, 7.447], [4.448, 0.82, 9.925], [3.889, 3.078, 8.343], [10.416, 4.265, 2.553], [1.009, 3.309, 7.631], [8.46, 3.5, 6.82], [1.412, 7.266, 7.583]], "Ti": [[1.606, 3.979, 1.582], [6.046, 0.806, 1.635], [4.929, 3.088, 10.063], [9.15, 0.68, 7.256], [1.421, 2.581, 5.846], [2.197, 3.623, 9.051], [6.008, 7.236, 8.574], [4.146, 2.717, 3.561], [3.182, 0.486, 8.351], [7.311, 7.656, 5.319], [8.513, 9.366, 10.029], [0.477, 0.812, 3.04], [4.43, 2.259, 6.464], [6.074, 0.057, 8.879], [9.855, 5.37, 4.075], [4.799, 5.306, 6.196], [0.043, 6.793, 9.111], [6.814, 5.257, 3.331]]}}, "run_times": ["melt and quench on the learned potential PET-MAD-S 1.6 (with VASP's single points, to correct its pressure), 6 runs (96 to 104 atoms): 3,215 to 8,626 s each on 4 vCPUs (AMD EPYC, Intel Xeon).", "r²SCAN+rVV10 relaxation in VASP, 6 runs (96 to 104 atoms): 420 to 1,462 s each on 16 vCPUs (AMD EPYC, Intel Xeon).", "r²SCAN response to a field in VASP, 4 runs (101 to 104 atoms): 1,082 to 2,287 s each on 16 vCPUs (AMD EPYC).", "r²SCAN+rVV10 force constants in VASP, 4 runs (101 to 104 atoms): 556 to 1,170 s each on 16 vCPUs (AMD EPYC).", "r²SCAN+rVV10 elastic constants in VASP, 6 runs (96 to 104 atoms): 766 to 1,223 s each on 16 vCPUs (AMD EPYC, Intel Xeon).", "HSE06 levels in VASP, 4 runs (101 to 104 atoms): 155 to 272 s each on 16 vCPUs (AMD EPYC, Intel Xeon).", "r²SCAN optical spectrum in VASP, 4 runs (101 to 104 atoms): 462 to 863 s each on 16 vCPUs (AMD EPYC, Intel Xeon)."]}